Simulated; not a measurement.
{"formula": "Li4ZrF8", "space_group": "Pnma", "property": "refractive index and optical absorption", "method": {"name": "r²SCAN by independent particles, moved to HSE06's gap, without excitons, local fields, phonons or spin–orbit coupling", "program": "dft", "known_error": "In our tests on 54 crystals with direct gaps over 1.2 eV, it missed the refractive index measured below the gap by 3% on average, while Abbe numbers were about a quarter too high, and absorption near the edge was often only half the measured."}, "notes": ["The onsets rest on HSE06's gap, which is too narrow in such halides, and leave out excitons, which lower a real edge and so take back part of that error. In our tests on five, that gap lay from 1.5 eV under the measured edge of absorption to 0.3 above it.", "The remaining notes are on the crystal's structure and ground state.", "The gap of a halide in r²SCAN is typically 25 to 35% too narrow, by our tests."], "values": {"refractive_index_at_long_wavelengths": 1.48, "electronic_permittivity": 2.19, "refractive_index_at_589_nm": 1.49, "refractive_index_at_589_nm_by_polarisation": {"along a": 1.49, "along b": 1.48, "along c": 1.49}, "birefringence_at_long_wavelengths": 0.004, "birefringence_at_589_nm": 0.005, "abbe_number": 91, "onset_of_direct_absorption_at_1_per_μm_eV": 8.76, "onset_above_band_gap_eV": 0.24, "onset_of_direct_absorption_at_10_per_μm_eV": 9.12, "direct_absorption_at_589_nm_per_μm": 0, "efficiency_of_an_ideal_solar_cell_0.5_μm_thick_by_direct_absorption_percent": 0.0}, "structure": {"cell": {"a": 9.507, "b": 9.574, "c": 5.63}, "sites": [["Li", "8d", 0.1031, 0.0805, 0.1293], ["Li", "8d", 0.13, 0.058, 0.619], ["Zr", "4c", 0.3647, 0.25, 0.8712], ["F", "4c", 0.2101, 0.25, 0.1224], ["F", "4c", 0.2106, 0.25, 0.6209], ["F", "8d", 0.0203, 0.616, 0.1451], ["F", "8d", 0.0224, 0.6204, 0.6041], ["F", "8d", 0.2361, 0.5359, 0.3738]], "relaxed_in": "r²SCAN", "starting_structure": "a measured one from the Crystallography Open Database"}, "ground_state": {"method": "r²SCAN", "program": "dft", "energy_above_hull_meV_per_atom": 0, "magnetic_order": "none"}, "notes_on_the_results": {"notes": ["Every transition is moved up by 1.57 eV, which makes the least direct gap 8.52 eV, as in HSE06. That is also its band gap.", "The transition across r²SCAN's least direct gap, at Γ, is forbidden or nearly so: its Kane energy 2|p|²/m is under 0.01 eV. The first transition at that point whose mean Kane energy is 1 eV or more lies 0.78 eV higher.", "Some polarisation reaches 1 per μm at 8.71 eV, and at 8.86 eV all of them do, a spread of 0.15 eV. By axis, it is first reached at 8.86 eV along a, 8.71 eV along b and 8.73 eV along c.", "Up to 16 eV, the mean ε₂, smoothed by 0.1 eV, has peaks of 0.85 at 9.8 eV and 3.2 at 12.3 eV."]}, "run_times": {"this_property": ["HSE06 single point with band energies (52 atoms, 12 k-points, bands at 4 k-points): 31 s on 16 vCPUs (AMD EPYC).", "r²SCAN single point with independent-particle optics (52 atoms, 45 k-points, 320 bands, k·p interpolation between the k-points): 45 s on 16 vCPUs (AMD EPYC).", "r²SCAN single point with independent-particle optics (52 atoms, 45 k-points, 1 k-point for the optics, 117 empty bands): 23 s on 16 vCPUs (AMD EPYC).", "Together these used 26 vCPU-minutes."]}}